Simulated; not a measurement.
{"formula": "C16H20CuMo6N6O22", "space_group": "P-1", "property": "magnetic ordering temperature, exchange couplings and magnons", "method": {"name": "r²SCAN+rVV10 fit to collinear orders' energies, with a classical Monte Carlo", "program": "The DFT code and UppASD 6.0.2", "known_error": "Our tests had too few crystals with such spins to give its error."}, "notes": ["These values belong to the calculated collinear order, which may well not be the real one, and another order would have others.", "The couplings are from the energies of collinear orders, with the relaxed crystal held. 12 runs were made, in cells of up to 142 atoms. The k-meshes have 6 to 8 points.", "This fit gave KCuF₃ five times its measured temperature, so with spins on Cu its temperatures may be far too high.", "The remaining notes are on the crystal's structure and ground state.", "r²SCAN binds monovalent Cu in oxides too weakly against divalent Cu and the metal, by about 0.1 eV for each Cu atom in our test against measurement. So it makes Cu₂O unstable against CuO and Cu, though the real one is stable.", "Without a U, the gap in r²SCAN+rVV10 of a compound with moments on an open d shell can be several times too narrow.", "r²SCAN+rVV10 can choose the wrong magnetic order, or give one to a crystal that really has none."], "caution": "The crystal's structure or ground state is in some doubt; see the notes after the results.", "values": {"curie_temperature_K": null}, "structure": {"cell": {"a": 7.606, "b": 9.802, "c": 10.322, "alpha": 106.11, "beta": 92.3, "gamma": 98.62}, "sites": [["Cu", "1a", 0, 0, 0], ["Mo", "2i", 0.0072, 0.8996, 0.6148], ["Mo", "2i", 0.3031, 0.1963, 0.6412], ["Mo", "2i", 0.491, 0.077, 0.359], ["C", "2i", 0.1542, 0.7247, 0.8856], ["C", "2i", 0.1705, 0.6103, 0.2955], ["C", "2i", 0.1841, 0.6463, 0.0657], ["C", "2i", 0.2133, 0.6156, 0.9289], ["C", "2i", 0.2186, 0.5393, 0.3855], ["C", "2i", 0.2254, 0.5726, 0.1642], ["C", "2i", 0.3254, 0.461, 0.128], ["C", "2i", 0.373, 0.3959, 0.2229], ["O", "2i", 0.0008, 0.7203, 0.5918], ["O", "2i", 0.0208, 0.0314, 0.2145], ["O", "2i", 0.0471, 0.128, 0.593], ["O", "2i", 0.2542, 0.9568, 0.6191], ["O", "2i", 0.2607, 0.0922, 0.4146], ["O", "2i", 0.2545, 0.1059, 0.0134], ["O", "2i", 0.3096, 0.235, 0.8154], ["O", "2i", 0.3329, 0.3599, 0.6076], ["O", "2i", 0.4264, 0.7451, 0.6201], ["O", "2i", 0.449, 1.0042, 0.187], ["O", "2i", 0.4817, 0.8737, 0.4028], ["N", "2i", 0.0921, 0.8163, 0.9882], ["N", "2i", 0.1091, 0.7668, 0.0957], ["N", "2i", 0.3198, 0.4367, 0.348], ["H", "2i", 0.0778, 0.8281, 0.1859], ["H", "2i", 0.0917, 0.6948, 0.3296], ["H", "2i", 0.1516, 0.7398, 0.7861], ["H", "2i", 0.1803, 0.5627, 0.4878], ["H", "2i", 0.2662, 0.5249, 0.8681], ["H", "2i", 0.2925, 0.1348, 0.9336], ["H", "2i", 0.3567, 0.3882, 0.4186], ["H", "2i", 0.3657, 0.4236, 0.0265], ["H", "2i", 0.3429, 0.0577, 0.0454], ["H", "2i", 0.4538, 0.3122, 0.2038]], "relaxed_in": "r²SCAN+rVV10", "starting_structure": "a measured one from the Crystallography Open Database"}, "ground_state": {"method": "r²SCAN+rVV10", "program": "dft", "energy_above_hull_meV_per_atom": 165, "magnetic_order": "ferromagnetic", "kind_of_order_is_decided_in_this_method": false}, "notes_on_the_results": {"notes": ["They are fitted to E = −Σ J e·e over pairs of unit vectors, so a positive J favours parallel spins. There are 3 couplings, out to 10.3 Å, which take in those of longer bonds. Of the couplings, 1 is too small to tell from none, and taken as none. The fit misses the energies by 0.00 meV per spin, where those energies span 0.01 meV per spin. The spins are Cu 1.0 μB, by the orders' net moments.", "No coupling reaches 0.01 meV, so its spins are as good as free, and there are no values.", "The remaining notes are on the crystal's structure and ground state.", "The magnetic order is undecided, since the lowest states are too close to rank with confidence. The spins lie 7.6 Å or more apart and hardly couple, so they would be paramagnetic at all but the lowest temperatures."]}, "run_times": {"this_property": ["r²SCAN+rVV10 single point, 12 runs (142 atoms, spin-polarised): from 23 s (6 k-points) to 70 s (8 k-points) on 16 vCPUs, summing to 7.2 min."]}}